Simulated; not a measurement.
{"formula": "Hg3Se2Br2", "space_group": "C2/m", "property": "spin–orbit splittings at the band edges", "method": {"name": "r²SCAN with spin–orbit coupling", "program": "dft", "known_error": "In our tests on 11 semiconductors with no atom heavier than tellurium, r²SCAN's split-off energies were typically 5% under the measured ones (in Carrier and Wei, arXiv:cond-mat/0403409), while its gaps are usually too narrow, and its spin splittings have had only one test against measurement (Sakano et al., arXiv:1205.3005)."}, "notes": ["The bands, and so the gap, were made self-consistent with spin–orbit coupling, with no atom moved.", "The crystal has an inversion, which with time reversal keeps every level twofold, so no band's spins are split.", "Coordinates of k are in the reciprocal axes of the conventional cell.", "The remaining notes are on the crystal's structure and ground state.", "The gap in r²SCAN+rVV10 is typically 20 to 30% too narrow, by our tests."], "values": {"r²SCAN_gap_without_the_coupling_eV": 1.78, "r²SCAN_gap_with_the_coupling_eV": 1.74, "valence_top_at": "zone-boundary point k = (1, 0, 0)", "conduction_bottom_at": "Γ", "valence_spin_splitting_meV": 0, "valence_spin_splitting_coefficient_α_eV_Å": 0, "conduction_spin_splitting_meV": 0, "conduction_spin_splitting_coefficient_α_eV_Å": 0}, "measured": ["Measured: band gap 2.22 eV (direct)."], "structure": {"cell": {"a": 17.515, "b": 9.339, "c": 9.889, "beta": 90.53}, "sites": [["Hg", "4e", 0.25, 0.25, 0], ["Hg", "4g", 0, 0.2382, 0], ["Hg", "4i", 0.2262, 0, 0.2842], ["Hg", "4i", 0.4723, 0, 0.7263], ["Hg", "8j", 0.1231, 0.224, 0.7044], ["Se", "8j", 0.0202, 0.232, 0.2535], ["Se", "8j", 0.2334, 0.268, 0.2538], ["Br", "4i", 0.1173, 0, 0.5057], ["Br", "4i", 0.1272, 0, 0.9764], ["Br", "4i", 0.3762, 0, 0.4718], ["Br", "4i", 0.3768, 0, 0.0259]], "relaxed_in": "r²SCAN+rVV10", "starting_structure": "a measured one from the Crystallography Open Database"}, "ground_state": {"method": "r²SCAN+rVV10", "program": "dft", "energy_above_hull_meV_per_atom": 0, "magnetic_order": "none"}, "notes_on_the_results": {"notes": ["Without the coupling, neither edge is a threefold level that lies clear of the other bands, so no split-off energy is given."]}, "run_times": {"this_property": ["r²SCAN single point (28 atoms, 18 k-points): 31 s on 4 vCPUs (AMD EPYC).", "r²SCAN single point (28 atoms, 50 k-points): 51 s on 16 vCPUs (Intel Xeon).", "r²SCAN single point with band energies, 2 runs (28 atoms, 18 k-points): 18 s (bands at 10 k-points) and 29 s (bands at 51 k-points) on 16 vCPUs.", "r²SCAN+SOC single point with band energies (28 atoms, 18 k-points, with a search for the band edges over many further k-points): 48 s on 16 vCPUs (AMD EPYC).", "Together these used 41 vCPU-minutes."]}}